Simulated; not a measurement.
{"formula": "Cs2P2S6", "space_group": "Immm", "property": "phonon spectrum", "method": {"name": "harmonic phonons by finite displacements in r²SCAN+rVV10", "program": "The DFT code for the forces and phonopy 4.13 for the interpolation, with our own scripts for the force constants and sums", "known_error": "In our tests of r²SCAN on insulators without moments, the highest optical frequency at Γ, without any longitudinal shift, was typically 1.3% from the measured one (91 crystals) and the entropy at 298 K 1.2% (62), with nine in ten within about 6 and 4%, but one soft polar mode was 30% too low."}, "notes": ["The force constants are from frozen waves at 5 distinct wavevectors, on a superlattice that is at least 14 Å across.", "The LO–TO splitting is from Born charges and ε∞ found by perturbation theory with r²SCAN.", "The optical frequencies at Γ are without the shift of the longitudinal modes.", "The sums over the modes are given whether or not the crystal survives to each temperature, and leave out anharmonicity and thermal expansion.", "An instability between the calculated wavevectors could be missed, as could a weak one to a uniform strain.", "The Debye temperature is that of a Debye spectrum with the same mean frequency, and can lie far from the usual one, which rests on the sound waves.", "The dispersion's lines are in the reciprocal axes of the conventional cell, and run from Γ up to the wave that doubles the primitive cell. A point with * is interpolated, which is least sure for the lowest branches, and can make a real mode imaginary. At ζ = 0 the longitudinal modes have their shift for that direction.", "Wavevectors q are in the reciprocal axes of the conventional cell.", "The remaining notes are on the crystal's structure and ground state.", "The gap in r²SCAN+rVV10 is typically 20 to 30% too narrow, by our tests."], "values": {"has_imaginary_modes": false, "highest_frequency_cm-1": 688, "optical_frequencies_at_gamma_cm-1": [33, 56, 64, 73, 81, 83, 87, 92, 97, 100, 123, 169, 184, 191, 199, 235, 251, 257, 307, 324, 384, 406, 519, 535, 600, 658, 663], "highest_longitudinal_frequency_at_gamma_cm-1": 688, "frequencies_at_zone_boundary_cm-1": {"q = (0, 1/2, 1/2)": [23, 23, 43, 48, 56, 63, 68, 80, 84, 87, 88, 100, 102, 131, 170, 181, 193, 199, 238, 252, 255, 306, 324, 389, 406, 513, 556, 604, 655, 660], "q = (0, 0, 1)": [30, 43, 49, 53, 55, 69, 70, 73, 74, 78, 89, 99, 111, 137, 174, 179, 197, 198, 237, 254, 254, 307, 325, 388, 406, 510, 552, 611, 646, 663], "q = (1/2, 0, 1/2)": [35, 36, 48, 48, 63, 71, 73, 78, 78, 82, 99, 101, 105, 132, 167, 182, 192, 203, 232, 251, 258, 302, 324, 383, 405, 512, 540, 600, 668, 673], "q = (1/2, 1/2, 0)": [36, 36, 41, 53, 64, 71, 74, 76, 78, 82, 97, 100, 108, 132, 168, 182, 192, 202, 230, 251, 259, 303, 324, 381, 405, 512, 533, 601, 661, 673]}, "dispersion_cm-1": {"(ζ, 0, 0)": {"ζ = 0": [0, 0, 0, 33, 56, 64, 73, 81, 83, 87, 95, 100, 105, 123, 169, 184, 191, 199, 235, 251, 258, 307, 324, 384, 406, 519, 535, 600, 663, 688], "ζ = 1/2*": [33, 38, 44, 58, 63, 66, 73, 75, 75, 80, 100, 100, 110, 132, 169, 181, 193, 201, 232, 251, 258, 304, 324, 380, 406, 512, 535, 603, 663, 677], "ζ = 1": [30, 43, 49, 53, 55, 69, 70, 73, 74, 78, 89, 99, 111, 137, 174, 179, 197, 198, 237, 254, 254, 307, 325, 388, 406, 510, 552, 611, 646, 663]}, "(0, ζ, 0)": {"ζ = 0": [0, 0, 0, 33, 56, 64, 81, 83, 87, 87, 92, 97, 100, 123, 169, 184, 193, 199, 235, 251, 257, 307, 324, 384, 406, 523, 535, 600, 658, 663], "ζ = 1/2*": [21, 27, 43, 47, 52, 58, 79, 80, 84, 84, 86, 100, 104, 130, 172, 182, 195, 198, 234, 251, 257, 307, 324, 388, 406, 517, 542, 604, 653, 659], "ζ = 1": [30, 43, 49, 53, 55, 69, 70, 73, 74, 78, 89, 99, 111, 137, 174, 179, 197, 198, 237, 254, 254, 307, 325, 388, 406, 510, 552, 611, 646, 663]}, "(0, 0, ζ)": {"ζ = 0": [0, 0, 0, 33, 56, 64, 73, 83, 87, 90, 92, 97, 100, 123, 169, 184, 191, 199, 237, 251, 257, 307, 324, 396, 406, 519, 579, 600, 658, 663], "ζ = 1/2*": [19, 30, 40, 49, 50, 61, 72, 78, 84, 84, 92, 97, 103, 131, 171, 181, 193, 199, 239, 252, 255, 305, 325, 391, 407, 515, 562, 610, 653, 665], "ζ = 1": [30, 43, 49, 53, 55, 69, 70, 73, 74, 78, 89, 99, 111, 137, 174, 179, 197, 198, 237, 254, 254, 307, 325, 388, 406, 510, 552, 611, 646, 663]}}, "density_of_states": {"bin_width_cm-1": 40, "percent_of_modes": [6, 21, 16, 3, 11, 5, 7, 3, 3, 3, 3, 0, 3, 3, 0, 3, 7, 0]}, "mean_frequency_cm-1": 231, "mean_frequency_by_element_cm-1": {"Cs": 59, "P": 400, "S": 231}, "debye_temperature_of_the_mean_frequency_K": 442, "widest_gap_cm-1": 103, "branch_groups": [{"branches": 13, "range_cm-1": [0, 111], "kinetic_energy_percent": {"Cs": 46, "S": 46}}, {"branches": 1, "range_cm-1": [123, 137], "kinetic_energy_percent": {"S": 99}}, {"branches": 2, "range_cm-1": [167, 184], "kinetic_energy_percent": {"S": 94}}, {"branches": 2, "range_cm-1": [191, 204], "kinetic_energy_percent": {"S": 84, "P": 16}}, {"branches": 1, "range_cm-1": [230, 239], "kinetic_energy_percent": {"S": 91}}, {"branches": 2, "range_cm-1": [250, 259], "kinetic_energy_percent": {"S": 80, "P": 20}}, {"branches": 1, "range_cm-1": [302, 307], "kinetic_energy_percent": {"S": 73, "P": 27}}, {"branches": 1, "range_cm-1": [324, 325], "kinetic_energy_percent": {"P": 55, "S": 45}}, {"branches": 1, "range_cm-1": [380, 396], "kinetic_energy_percent": {"S": 83, "P": 17}}, {"branches": 1, "range_cm-1": [405, 407], "kinetic_energy_percent": {"S": 96}}, {"branches": 1, "range_cm-1": [510, 523], "kinetic_energy_percent": {"P": 64, "S": 36}}, {"branches": 1, "range_cm-1": [533, 579], "kinetic_energy_percent": {"S": 52, "P": 48}}, {"branches": 1, "range_cm-1": [599, 611], "kinetic_energy_percent": {"P": 61, "S": 39}}, {"branches": 2, "range_cm-1": [646, 688], "kinetic_energy_percent": {"P": 63, "S": 37}}], "zero_point_energy_meV_per_atom": 42.9, "vibrational_free_energy_meV_per_atom": {"50 K": 42, "100 K": 36, "200 K": 15, "298 K": -15, "600 K": -149, "1000 K": -383}, "vibrational_entropy_J_per_K_mol_atoms": {"50 K": 6.3, "100 K": 14.1, "200 K": 25.6, "298 K": 33.8, "600 K": 49.9, "1000 K": 62.3}, "isochoric_heat_capacity_J_per_K_mol_atoms": {"50 K": 8.7, "100 K": 14.0, "200 K": 19.2, "298 K": 21.6, "600 K": 23.9, "1000 K": 24.6}, "isochoric_specific_heat_at_298_K_J_per_g_K": 0.416, "mean_on_site_force_constant_N_per_m": {"Cs": 32, "P": 380, "S": 152}, "rms_displacement_along_one_axis_at_298_K_Å": {"Cs": 0.165, "P": 0.148, "S": 0.166}, "rms_displacement_along_one_axis_at_0_K_Å": {"Cs": 0.05, "P": 0.054, "S": 0.064}, "rms_displacement_by_axis_at_298_K_Å": {"Cs": {"a": 0.157, "b": 0.166, "c": 0.173}, "P": {"a": 0.137, "b": 0.167, "c": 0.139}, "S": {"a": 0.152, "b": 0.186, "c": 0.158}}}, "structure": {"cell": {"a": 7.136, "b": 8.711, "c": 9.458}, "sites": [["Cs", "4g", 0, 0.2655, 0], ["P", "4i", 0, 0, 0.3429], ["S", "4h", 0, 0.1791, 0.5], ["S", "8m", 0.2377, 0, 0.2361]], "relaxed_in": "r²SCAN+rVV10", "starting_structure": "a calculated one from the Materials Project"}, "ground_state": {"method": "r²SCAN+rVV10", "program": "dft", "energy_above_hull_meV_per_atom": 0, "magnetic_order": "none"}, "notes_on_the_results": {"notes": ["The zone's boundary is listed only where a wave doubles the cell. The softest mode there has 53% of its kinetic energy on Cs, 35% on S and 12% on P."]}, "run_times": {"this_property": ["r²SCAN+rVV10 single point (10 atoms, 128 k-points): 19 s on 4 vCPUs (AMD EPYC).", "r²SCAN+rVV10 single point, 42 runs: from 6 s (10 atoms, 128 k-points) to 20 s (20 atoms, 64 k-points) on 16 vCPUs (AMD EPYC), summing to 11 min.", "r²SCAN DFPT permittivity and Born charges with their ground state (10 atoms, 45 k-points, further k-points of its own for the field's response): 18 s on 16 vCPUs (AMD EPYC).", "phonopy, phonon spectrum and thermal properties from given force constants (10 atoms): 3 s on 4 vCPUs (AMD EPYC).", "phonopy, phonon density of states from given force constants (10 atoms): 2 s on 4 vCPUs (AMD EPYC).", "phonopy, phonon dispersion from given force constants (10 atoms): 2 s on 4 vCPUs (AMD EPYC).", "Together these used 3.1 vCPU-hours."]}}